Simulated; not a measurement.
{"formula": "YSbTe", "space_group": "Pnma", "property": "effective masses", "method": {"name": "r²SCAN+rVV10 without spin–orbit coupling or phonons, as the bare bands' conductivity masses, averaged over each edge's carriers at 300 K", "program": "Our DFT code and BoltzTraP2 26.3.1", "known_error": "In our tests against HSE06 with spin–orbit coupling, r²SCAN's mean masses were 8% off for the electrons of 12 semiconductors and 13% off for the holes of nine, which were mostly too light."}, "notes": ["A carrier's mass is the harmonic mean over directions.", "The distance to the next band is the least at one k-point, among the states within 0.1 eV of the edge.", "Spin–orbit coupling on its heavy atoms can change the masses markedly.", "Coordinates of k are in the reciprocal axes of the conventional cell.", "The remaining notes are on the crystal's structure and ground state.", "Without spin–orbit coupling, a narrow gap in r²SCAN+rVV10 of a compound of Sb, Te, Hg or Tl can be too wide as well as too narrow."], "structure": {"cell": {"a": 7.82, "b": 4.211, "c": 10.244}, "sites": [["Y", "4c", 0.2237, 0.25, 0.1603], ["Sb", "4c", 0.1122, 0.25, 0.457], ["Te", "4c", 0.0782, 0.25, 0.8474]], "relaxed_in": "r²SCAN+rVV10", "starting_structure": "a calculated one from the Alexandria database"}, "values": {"electron_mass_mₑ": 0.46, "electron_masses_by_direction_mₑ": {"along a": 0.31, "along b": 0.55, "along c": 0.64}, "electron_density_of_states_mass_mₑ": 0.46, "effective_density_of_conduction_states_at_300_K_per_cm3": 7.8e+18, "conduction_bottom_at": "Γ", "distance_to_the_next_conduction_band_eV": 0.51, "hole_mass_mₑ": 0.35, "hole_masses_by_direction_mₑ": {"along b": 0.24, "along a": 0.26, "along c": 1.8}, "hole_density_of_states_mass_mₑ": 0.8, "effective_density_of_valence_states_at_300_K_per_cm3": 1.8e+19, "valence_top_at": "near k = (0.33, 0, 0)", "distance_to_the_next_valence_band_eV": 0.0}, "ground_state": {"method": "r²SCAN+rVV10", "program": "our DFT code", "energy_above_hull_meV_per_atom": 33, "magnetic_order": "none"}, "repeats": [{"of": "a calculation of effective masses", "report": ["Carrier masses, on the structure that our DFT code relaxed, by BoltzTraP2 on VASP's bands in r²SCAN+rVV10 without spin–orbit coupling, whose gap is 0.31 eV. They are averaged over the carriers in all of a band edge's valleys at 300 K, with one relaxation time. Below, k is in the reciprocal axes of the conventional cell.", "Electrons, whose edge lies at Γ: 0.31 mₑ along a, 0.55 along b and 0.64 along c, with a harmonic mean of 0.46. Their density-of-states mass, with all bands and valleys, is 0.46 mₑ. At the edge's own wavevector, the next band lies 0.72 eV higher. Among the states within 0.1 eV of the edge, that vertical distance falls to about 0.51 eV.", "Holes, whose edge lies at a point near k = (0.33, 0, 0): 0.24 mₑ along b, 0.26 along a and 1.81 along c, with a harmonic mean of 0.35. Their density-of-states mass, with all bands and valleys, is 0.80 mₑ. At the edge's own wavevector, the next band lies 0.65 eV lower. Among the states within 0.1 eV of the edge, that vertical distance falls to zero.", "Each run chooses its own uniform k-mesh, which here has 168 points, so part of any difference from another run may be the mesh's."], "run_times": {"this_calculation": ["BoltzTraP2, band interpolation and Boltzmann transport (12 atoms, 4 bands, 644 irreducible k-points): 16 s on 4 vCPUs (AMD EPYC)."]}}], "notes_on_the_results": {"notes": ["The remaining notes are on the crystal's structure and ground state.", "The crystal lies 33 meV per atom above another structure of this formula, one built by analogy with a form of LaSbTe, in space group Pnma too but with its atoms arranged differently."]}, "run_times": {"this_property": ["Our DFT code, r²SCAN+rVV10 single point with band energies, 6 runs (12 atoms, 72 k-points): from 11 s (bands at 40 k-points) to 36 s (bands at 320 k-points) on 16 vCPUs (AMD EPYC), summing to 2.1 min.", "Our DFT code, r²SCAN+rVV10 single point with band energies (12 atoms, 72 k-points, bands at 1 k-point): 11 s on 4 vCPUs (AMD EPYC).", "BoltzTraP2, band interpolation and Boltzmann transport (12 atoms, 4 bands, 644 irreducible k-points): 15 s on 4 vCPUs (AMD EPYC).", "Together these used 35 vCPU-minutes."]}}